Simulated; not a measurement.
{"fragment": "SiCl2", "formula": "SiCl2", "covered_by": "O*, 16 in the cell, or 11.8 a nm²", "face": "Mo₃Si(110)", "about": "Part of a network of reactions for the thermal atomic layer deposition of Mo3Si on itself. The slab was cut from the crystal at rev-vdW-DF2's lattice (a = 4.891 Å), and is 6.7 Å thick, with its lowest 44% of atoms held and Si outermost. In rev-vdW-DF2 it had the lowest surface energy of 15 endings of 5 low-index faces that aren't polar, each in its smallest cell, at chemical potentials midway between those of the film's equilibria with its two neighbouring solids. In rev-vdW-DF2's tests of this slab with Cl, CO and an adatom, a finer k-mesh than the energies' moved an energy of adsorption by up to 0.008 eV (0.5%), a wider cell (where the site was the same) by 0.005 eV (0.3%), and more held layers by 0.05 eV (3.1%), where the percentages are of those energies' mean size.", "method": "Plane-wave PAW DFT in our DFT code. rev-vdW-DF2 made the structures and vibrations, from starts that learned potentials proposed, and r²SCAN+rVV10, optB88-vdW and RPBE are single points on those structures. optB88-vdW is close kin to rev-vdW-DF2, so their agreement shows little. RPBE has no dispersion, so it binds large fragments too weakly, to the slab and to each other. A star marks what is adsorbed. Energies are electronic, with no zero-point energy unless they say so. PET-MAD ran with D3 dispersion. The slab is Mo48Si24, with its lowest 32 atoms held, in a cell of 1.35 nm² by 22.5 Å, with a dipole correction. Its k-mesh is 2×2 shifted for structures and 3×3 shifted for energies, which are extrapolated from a Gaussian smearing of 0.2 eV. Each energy had a search for lower electronic states. rev-vdW-DF2's also tested for a magnet, and the other methods have spin only where it found one. In a bond or a structure the slab's atoms are marked (s) and the layer's (l), and z is from the slab's highest atom under the layer alone. Atoms count as bonded within 1.22 times the sum of their covalent radii plus 0.1 Å, and hollows of different stacking aren't told apart. Wavenumbers are with the slab held still, so by the reduced mass the stretch of a bond to one of its atoms is too low, by up to about half where that atom is much the lighter. The layer is held still too, so the stretch of a heavy atom's bond to one of its light atoms can be several times too low. The layer's copies are spectators, and whatever the equation names is added to them. Every structure has that same count, which stay whole on the slab but are arranged anew, and its energy is taken against the layer alone, as its own search arranged it, which needn't be the lowest way. What is added can squeeze the spectators into the rest of a small cell, which can cost more than on a wide face at this coverage. Only a metal atom that is added, bare or in a complex, may bond to spectators, and not if one of its ligands is their like. Any other bond to one counts as another species, and so as another step. Whether such a layer would form, or last at a process's temperature, isn't tested here.", "the_layer_alone_in_rev-vdW-DF2": {"copies_by_their_bonds": {"O to 2 Mo and 1 Si": 14, "O to 2 Si": 2}, "it_rebuilds_the_face": "It moves atoms of the slab by up to about 1.1 Å."}, "known_errors": ["Against 9 binding energies of H, O and small molecules on Ru, Rh and Ir, derived from measurements, the mean absolute error was 0.33 eV (29% of the mean size) in rev-vdW-DF2, 0.49 (43%) in r²SCAN+rVV10, 0.33 (29%) in optB88-vdW and 0.29 (25%) in RPBE. In rev-vdW-DF2, all of them were too strong. RPBE's error is mostly that of NH₃ and two alkanes, which it binds too weakly or not at all. In rev-vdW-DF2, 7 differences between them of over 0.2 eV (0.61 on average) were 25% off, and 100% had the right sign. So rev-vdW-DF2 missed our pass mark (0.2 eV and 25%, with differences under 50% off and 85% right in sign). Trends between faces are barely tested. No measured case had a halogen, a precursor or a large ligand, or was on Mo or a compound.", "That check is of clean faces. Among spectators only two values were checked, water's binding among O on Ru and CO's barrier to burning among O on Rh (with 0.44 of a layer, against the measured 0.5), and the mean absolute error was 0.18 eV (20% of the mean size) in rev-vdW-DF2, 0.33 (37%) in r²SCAN+rVV10, 0.18 (21%) in optB88-vdW and 0.27 (30%) in RPBE. These are too few for a pass.", "A lower arrangement may exist. A fragment that is no step's reactant has seldom had such a start.", "Of 161 random states and tops on covered faces, a search twice as long from another seed found one lower by over 0.1 eV for 29 (18%), by 1.12 eV at most, and only a higher one for 25. It found one for 1 of the 2 that had none.", "In 14 random cases with no spin in the narrower cells, VASP's r²SCAN+rVV10 gave the saddles' heights over their two ends within 0.008 eV of this program's on average (1.0% of their mean size), and 0.04 eV at worst."], "search": "The learned potential PET-MAD relaxed 120 starts, and then 64 changes to the lowest. Some were set aside, as it bonded to a spectator (51 starts); it broke up (8 starts); one of the slab's atoms left its site (1 start). Another learned potential relaxed the lowest again. DFT relaxed 4 of the proposed structures.", "reaction": "SiCl2(g) → SiCl2*", "its_energy_eV": {"covered": {"rev-vdW-DF2": -1.81, "r²SCAN+rVV10": -2.32, "optB88-vdW": -1.85, "RPBE": -1.03, "range": "1.29 eV, 74% of their mean size (0.51 eV without RPBE)", "signs": "agree"}, "clean": {"rev-vdW-DF2": -2.38, "r²SCAN+rVV10": -2.67, "optB88-vdW": -2.33, "RPBE": -1.65}}, "rise_from_the_clean_face_eV": {"rev-vdW-DF2": 0.57, "r²SCAN+rVV10": 0.36, "optB88-vdW": 0.48, "RPBE": 0.63, "range": "0.27 eV, 53% of their mean size (0.21 eV without RPBE)", "signs": "agree"}, "in_rev-vdW-DF2": {"bonded": "Si to 1 Mo", "bonded_on_the_clean_face": "Cl to 1 Mo; Si to 2 Mo and 1 Si", "bonds_to_the_slab_Å": {"Si2–Mo(s)": [2.35]}, "own_bonds_Å": {"Cl1–Si2": 2.06, "Si2–Cl3": 2.06}, "bader_charge_e": 0.08, "bader_charges_e": {"Cl1": -0.7, "Si2": 1.48, "Cl3": -0.7}, "work_function_eV": {"the_layer_alone": 5.89, "with_it": 5.78}, "wavenumbers_cm-1": "19 32 41 134 141 217 255 524 550", "to_the_nearest_spectators_Å": ["Cl3–O(l) 3.45", "Cl1–O(l) 3.67", "Si2–O(l) 3.69"], "structure_Å": "Cl1 0.00 0.00 2.76; Si2 0.56 1.36 1.32; Cl3 1.25 2.97 2.41; Mo(s) 0.44 1.16 -1.02; O(l) 3.59 3.29 -0.10; O(l) -0.34 -2.29 -0.09; O(l) -2.10 3.75 0.42"}, "doubts": ["Some of these results are doubtful; see the notes after them."], "notes_on_the_results": {"doubts": ["SiCl2*, with the layer, moves an atom of the slab by about 1.17 Å, so it doesn't simply lie on the face as that was cut."]}, "run_times": ["a search for a fragment's layers with the learned potential PET-MAD (104 atoms): 3,660 s on 16 vCPUs (AMD EPYC).", "anneals by molecular dynamics, and relaxations with a learned potential, and not DFT (88 atoms): 90 s on one shared H100.", "relaxations with a learned potential, and not DFT, 2 runs (88 to 91 atoms): 1 to 2 s each on one shared H100.", "rev-vdW-DF2 relaxation of a slab in our DFT code, 9 runs (88 to 91 atoms): 62 to 316 s each on 16 vCPUs (AMD EPYC, Intel Xeon).", "rev-vdW-DF2 single point on a slab in our DFT code, with a search for lower electronic states, 3 runs (88 to 91 atoms): 33 to 503 s each on 16 vCPUs (AMD EPYC, Intel Xeon).", "a search for a fragment's poses with the learned potential PET-MAD (75 atoms): 285 s on 16 vCPUs (AMD EPYC).", "a search for a fragment's poses among spectators with the learned potential PET-MAD (91 atoms): 1,108 s on 16 vCPUs (Intel Xeon).", "r²SCAN+rVV10 single point on a slab in our DFT code, with a search for lower electronic states, 2 runs (88 to 91 atoms): 220 to 713 s each on 16 vCPUs (AMD EPYC, Intel Xeon).", "optB88-vdW single point on a slab in our DFT code, with a search for lower electronic states, 2 runs (88 to 91 atoms): 63 to 85 s each on 16 vCPUs (AMD EPYC, Intel Xeon).", "RPBE single point on a slab in our DFT code, with a search for lower electronic states, 2 runs (88 to 91 atoms): 64 s each on 16 vCPUs (AMD EPYC, Intel Xeon).", "rev-vdW-DF2 force constants of an adsorbate by finite differences in our DFT code (91 atoms): 569 s on 16 vCPUs (Intel Xeon)."]}